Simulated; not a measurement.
{"formula": "FeW3(PO4)6", "space_group": "P1", "property": "electric field gradients and quadrupole couplings", "method": {"name": "r²SCAN+U (U = 2.5 eV on Fe and 3 eV on W)", "program": "dft", "known_error": "In our tests on 74 crystals, none a known magnet or with a U, 83 quadrupole couplings lay typically 10% from the measured ones, but small ones can be far off, and in four salts with nearly degenerate d orbitals Fe's Mössbauer splittings were mostly 1.6 to 3 times too large."}, "notes": ["The gradients are for atoms at rest. Vzz is the tensor's principal value of largest size. A coupling is the size of eQVzz/h, for the isotope's tabulated quadrupole moment Q (Stone, IAEA, INDC(NDS)-0833, 2021). A site's number counts its element's sites in the structure's order.", "Spin–orbit coupling is left out, which can move the gradients at and beside W. In our tests it moved some heavy elements' by next to nothing, and Bi's in Bi₂Se₃ by over half.", "We haven't compared a gradient at W1, W2 and W3 with measurement, so the known error doesn't cover it.", "The gradients are those of the magnetic state, whose order, uneven filling of the orbitals or slight distortion can give a site a gradient or an asymmetry that the structure's symmetry forbids. Where it makes a site's atoms differ, the largest is given. An NQR line leaves out the hyperfine field of that order, which would split it.", "The remaining notes are on the crystal's structure and ground state.", "The gap in r²SCAN+U may be too narrow, but a U on Mo or W can also open a gap in a crystal that is really a metal.", "The magnetic orders were compared without spin–orbit coupling, which is strong on W, and can change which is lowest.", "r²SCAN+U can choose the wrong magnetic order, or give one to a crystal that really has none.", "With a U, an order of the d orbitals can distort a crystal far more than it really does."], "caution": "Some of these results are doubtful; see the notes after them.", "values": {"sites": {"Fe": {"Vzz_1e21_V_per_m2": -0.79, "asymmetry": 0.98}, "W1": {"Vzz_1e21_V_per_m2": 20.8, "asymmetry": 0.58}, "W2": {"Vzz_1e21_V_per_m2": 21.8, "asymmetry": 0.36}, "W3": {"Vzz_1e21_V_per_m2": 12.9, "asymmetry": 0.41}, "P1": {"Vzz_1e21_V_per_m2": -3.64, "asymmetry": 0.7}, "P2": {"Vzz_1e21_V_per_m2": -4.04, "asymmetry": 0.73}, "P3": {"Vzz_1e21_V_per_m2": -3.67, "asymmetry": 0.68}, "P4": {"Vzz_1e21_V_per_m2": 3.83, "asymmetry": 0.86}, "P5": {"Vzz_1e21_V_per_m2": -2.6, "asymmetry": 0.43}, "P6": {"Vzz_1e21_V_per_m2": -3.72, "asymmetry": 0.58}, "O1": {"Vzz_1e21_V_per_m2": 9.73, "asymmetry": 0.06, "Vzz_axis": "towards a neighbouring P", "isotope": "17O", "quadrupole_coupling_size_MHz": 6.02, "highest_NQR_line_MHz": 1.81}, "O2": {"Vzz_1e21_V_per_m2": 9.43, "asymmetry": 0.08, "Vzz_axis": "towards a neighbouring P", "isotope": "17O", "quadrupole_coupling_size_MHz": 5.84, "highest_NQR_line_MHz": 1.75}, "O3": {"Vzz_1e21_V_per_m2": 11.1, "asymmetry": 0.22, "Vzz_axis": "towards a neighbouring P", "isotope": "17O", "quadrupole_coupling_size_MHz": 6.87, "highest_NQR_line_MHz": 2.04}, "O4": {"Vzz_1e21_V_per_m2": 9.67, "asymmetry": 0.09, "Vzz_axis": "towards a neighbouring P", "isotope": "17O", "quadrupole_coupling_size_MHz": 5.99, "highest_NQR_line_MHz": 1.79}, "O5": {"Vzz_1e21_V_per_m2": 9.45, "asymmetry": 0.12, "Vzz_axis": "towards a neighbouring P", "isotope": "17O", "quadrupole_coupling_size_MHz": 5.85, "highest_NQR_line_MHz": 1.75}, "O6": {"Vzz_1e21_V_per_m2": 11.0, "asymmetry": 0.42, "Vzz_axis": "towards a neighbouring P", "isotope": "17O", "quadrupole_coupling_size_MHz": 6.79, "highest_NQR_line_MHz": 1.97}, "O7": {"Vzz_1e21_V_per_m2": 10.6, "asymmetry": 0.29, "Vzz_axis": "at 13° to its shortest bond (to P)", "isotope": "17O", "quadrupole_coupling_size_MHz": 6.55, "highest_NQR_line_MHz": 1.93}, "O8": {"Vzz_1e21_V_per_m2": 10.4, "asymmetry": 0.13, "Vzz_axis": "towards a neighbouring P", "isotope": "17O", "quadrupole_coupling_size_MHz": 6.46, "highest_NQR_line_MHz": 1.93}, "O9": {"Vzz_1e21_V_per_m2": 10.9, "asymmetry": 0.19, "Vzz_axis": "towards a neighbouring P", "isotope": "17O", "quadrupole_coupling_size_MHz": 6.72, "highest_NQR_line_MHz": 2.0}, "O10": {"Vzz_1e21_V_per_m2": 10.9, "asymmetry": 0.12, "Vzz_axis": "towards a neighbouring P", "isotope": "17O", "quadrupole_coupling_size_MHz": 6.72, "highest_NQR_line_MHz": 2.01}, "O11": {"Vzz_1e21_V_per_m2": 10.1, "asymmetry": 0.11, "Vzz_axis": "towards a neighbouring P", "isotope": "17O", "quadrupole_coupling_size_MHz": 6.22, "highest_NQR_line_MHz": 1.86}, "O12": {"Vzz_1e21_V_per_m2": 9.97, "asymmetry": 0.07, "Vzz_axis": "towards a neighbouring P", "isotope": "17O", "quadrupole_coupling_size_MHz": 6.17, "highest_NQR_line_MHz": 1.85}, "O13": {"Vzz_1e21_V_per_m2": 10.7, "asymmetry": 0.11, "Vzz_axis": "towards a neighbouring P", "isotope": "17O", "quadrupole_coupling_size_MHz": 6.6, "highest_NQR_line_MHz": 1.98}, "O14": {"Vzz_1e21_V_per_m2": 10.2, "asymmetry": 0.13, "Vzz_axis": "towards a neighbouring P", "isotope": "17O", "quadrupole_coupling_size_MHz": 6.3, "highest_NQR_line_MHz": 1.88}, "O15": {"Vzz_1e21_V_per_m2": 10.7, "asymmetry": 0.06, "Vzz_axis": "towards a neighbouring P", "isotope": "17O", "quadrupole_coupling_size_MHz": 6.61, "highest_NQR_line_MHz": 1.98}, "O16": {"Vzz_1e21_V_per_m2": 10.4, "asymmetry": 0.14, "Vzz_axis": "towards a neighbouring P", "isotope": "17O", "quadrupole_coupling_size_MHz": 6.41, "highest_NQR_line_MHz": 1.92}, "O17": {"Vzz_1e21_V_per_m2": 10.8, "asymmetry": 0.12, "Vzz_axis": "towards a neighbouring P", "isotope": "17O", "quadrupole_coupling_size_MHz": 6.68, "highest_NQR_line_MHz": 2.0}, "O18": {"Vzz_1e21_V_per_m2": 9.66, "asymmetry": 0.14, "Vzz_axis": "towards a neighbouring P", "isotope": "17O", "quadrupole_coupling_size_MHz": 5.98, "highest_NQR_line_MHz": 1.79}, "O19": {"Vzz_1e21_V_per_m2": 11.2, "asymmetry": 0.36, "Vzz_axis": "towards a neighbouring P", "isotope": "17O", "quadrupole_coupling_size_MHz": 6.96, "highest_NQR_line_MHz": 2.04}, "O20": {"Vzz_1e21_V_per_m2": 9.77, "asymmetry": 0.12, "Vzz_axis": "towards a neighbouring P", "isotope": "17O", "quadrupole_coupling_size_MHz": 6.05, "highest_NQR_line_MHz": 1.81}, "O21": {"Vzz_1e21_V_per_m2": 11.0, "asymmetry": 0.32, "Vzz_axis": "towards a neighbouring P", "isotope": "17O", "quadrupole_coupling_size_MHz": 6.78, "highest_NQR_line_MHz": 2.0}, "O22": {"Vzz_1e21_V_per_m2": 9.83, "asymmetry": 0.08, "Vzz_axis": "towards a neighbouring P", "isotope": "17O", "quadrupole_coupling_size_MHz": 6.08, "highest_NQR_line_MHz": 1.82}, "O23": {"Vzz_1e21_V_per_m2": 9.8, "asymmetry": 0.09, "Vzz_axis": "towards a neighbouring P", "isotope": "17O", "quadrupole_coupling_size_MHz": 6.07, "highest_NQR_line_MHz": 1.82}, "O24": {"Vzz_1e21_V_per_m2": 10.8, "asymmetry": 0.19, "Vzz_axis": "towards a neighbouring P", "isotope": "17O", "quadrupole_coupling_size_MHz": 6.7, "highest_NQR_line_MHz": 2.0}}}, "structure": {"cell": {"a": 8.557, "b": 8.57, "c": 8.818, "alpha": 118.71, "beta": 90.03, "gamma": 119.8}, "sites": [["Fe", "1a", 0, 0, 0], ["W", "1a", 0.2133, 0.4262, 0.6469], ["W", "1a", 0.5029, 0.9986, 0.496], ["W", "1a", 0.7132, 0.4202, 0.1384], ["P", "1a", 0.1127, 0.4914, 0.3124], ["P", "1a", 0.3198, 0.2095, 0.8195], ["P", "1a", 0.3873, 0.2086, 0.3151], ["P", "1a", 0.6088, 0.9307, 0.8274], ["P", "1a", 0.8272, 0.9311, 0.3204], ["P", "1a", 0.8892, 0.4962, 0.8181], ["O", "1a", 0.0803, 0.5217, 0.794], ["O", "1a", 0.1156, 0.3176, 0.1526], ["O", "1a", 0.1399, 0.4982, 0.4872], ["O", "1a", 0.1609, 0.0497, 0.8445], ["O", "1a", 0.2143, 0.0482, 0.153], ["O", "1a", 0.2638, 0.7107, 0.3474], ["O", "1a", 0.291, 0.3699, 0.8145], ["O", "1a", 0.3492, 0.3348, 0.4909], ["O", "1a", 0.3578, 0.0952, 0.6437], ["O", "1a", 0.4499, 0.7147, 0.7941], ["O", "1a", 0.4515, 0.0852, 0.3506], ["O", "1a", 0.508, 0.3572, 0.9822], ["O", "1a", 0.5574, 0.3815, 0.3014], ["O", "1a", 0.5567, 0.9311, 0.6573], ["O", "1a", 0.6004, 0.104, 0.9928], ["O", "1a", 0.6331, 0.8876, 0.343], ["O", "1a", 0.7394, 0.2904, 0.6375], ["O", "1a", 0.7968, 0.9612, 0.8471], ["O", "1a", 0.821, 0.7325, 0.2809], ["O", "1a", 0.8538, 0.9688, 0.1702], ["O", "1a", 0.8623, 0.4552, 0.9699], ["O", "1a", 0.8918, 0.6854, 0.8523], ["O", "1a", 0.9181, 0.4651, 0.276], ["O", "1a", 0.9847, 0.1245, 0.5046]], "relaxed_in": "r²SCAN+U (U = 2.5 eV on Fe and 3 eV on W)", "starting_structure": "a calculated one from the Materials Project"}, "ground_state": {"method": "r²SCAN+U", "program": "dft", "energy_above_hull_meV_per_atom": 3, "magnetic_order": "ferrimagnetic"}, "notes_on_the_results": {"notes": ["By Löwdin's projections, O19's p orbital along the axis of Vzz holds 1.53 electrons, and the two across it 1.78 each on average; O3's p orbital along the axis of Vzz holds 1.53 electrons, and the two across it 1.79 each on average; O6's p orbital along the axis of Vzz holds 1.53 electrons, and the two across it 1.78 each on average. These counts move charge from anions to cations, so they compare only between sites with like neighbours, and to about 0.03 electron. In our tests such counts followed large changes of a gradient, but not always those of about 10%.", "Where the asymmetry is near 1, Vzz's sign and axis say little.", "The remaining notes are on the crystal's structure and ground state.", "The crystal's relaxation began in space group R3 with 34 atoms in the primitive cell, and didn't keep that symmetry.", "The electrons with a U may settle in several states, and this is the lowest that a search found in this cell."]}, "run_times": {"this_property": ["r²SCAN+U single point with electric field gradients (68 atoms, 60 k-points, spin-polarised): 14 min on 16 vCPUs (AMD EPYC).", "r²SCAN+U single point (68 atoms, 60 k-points, spin-polarised): 17 min on 16 vCPUs (AMD EPYC).", "Together these used 8.4 vCPU-hours."]}}